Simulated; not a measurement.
{"formula": "VFeB", "space_group": "Pmma", "property": "Bader charges", "method": {"name": "r²SCAN, with Bader's analysis of the density", "program": "our DFT code", "known_error": "In our tests on over 100 crystals, our DFT code's and VASP's mean charges of an element differed by 0.01 e in the median, and by about 0.3 e at most, in perchlorates, where our DFT code's match a calculation with all the electrons."}, "notes": ["Sites are numbered by element in the order of the structure's list, and are given only where an element's atoms differ by 0.05 e or more.", "A Bader charge is not an oxidation state: in a salt it's usually smaller, and in an alloy it also counts how the atoms share the space.", "Our own script averages the atoms' charges, and gives any maximum of the density on a bond between two like atoms of a non-metal or metalloid to those atoms.", "Electrons between the atoms, as in an electride, count as an atom's unless the density has a maximum there.", "The remaining notes are on the crystal's structure and ground state.", "r²SCAN puts the magnetic metals Cr, Fe and Co too low in energy beside many of their compounds, so one that has been made can seem unstable, most of all where that element is among its competing phases.", "A non-collinear magnetic order, of which none was calculated, may be lower.", "r²SCAN can give a metal moments that are too large, or that the real one lacks, and can choose the wrong order."], "structure": {"cell": {"a": 9.907, "b": 2.981, "c": 5.78}, "sites": [["V", "2e", 0.25, 0, 0.146], ["V", "4i", 0.045, 0, 0.7687], ["Fe", "2f", 0.25, 0.5, 0.8019], ["Fe", "4j", 0.1234, 0.5, 0.4249], ["B", "2e", 0.25, 0, 0.5515], ["B", "4j", 0.086, 0.5, 0.0522]], "relaxed_in": "r²SCAN", "starting_structure": "a calculated one from the Alexandria database"}, "values": {"mean_charges_e": {"V": 1.2, "Fe": -0.17, "B": -1.03}, "charges_of_unlike_sites_e": {"Fe1": -0.08, "Fe2": -0.22, "B1": -0.86, "B2": -1.11}, "mean_basin_volumes_Å3": {"V": 8.6, "Fe": 10.9, "B": 8.9}}, "ground_state": {"method": "r²SCAN", "program": "our DFT code", "energy_above_hull_meV_per_atom": 115, "magnetic_order": "antiferromagnetic"}, "run_times": {"this_property": ["Our DFT code, r²SCAN single point with Bader charges (18 atoms, 520 k-points, spin-polarised): 2.4 min on 16 vCPUs (Intel Xeon)."]}}